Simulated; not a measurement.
{"formula": "Sc12TiAl3", "space_group": "P4/mmm", "property": "plasma frequency and Fermi velocity", "method": {"name": "r²SCAN", "program": "The DFT code and BoltzTraP2 26.3.1", "known_error": "In our tests on 28 metals, its plasma frequencies missed the measured ones by 13% in the median and were mostly too high, most of all in the magnets Fe and FeSn, at 1.7 and 2.6 times the measured."}, "notes": ["BoltzTraP2 interpolated the bands from 960 irreducible k-points. The sums over the Fermi surface are at 300 K, without spin–orbit coupling. The plasma frequency is Drude's, unscreened. All electrons are taken to have one mean free path λ, which isn't calculated. Correlations that make electrons heavier are left out.", "These are the figures of the magnetic order that is given, and can change much with that order.", "The remaining notes are on the crystal's structure and ground state.", "r²SCAN can give a metal moments that are too large, or that the real one lacks, and can choose the wrong order."], "structure": {"cell": {"a": 4.437, "c": 18.009}, "sites": [["Sc", "1a", 0, 0, 0], ["Sc", "1b", 0, 0, 0.5], ["Sc", "2g", 0, 0, 0.2547], ["Sc", "4i", 0, 0.5, 0.1287], ["Sc", "4i", 0, 0.5, 0.3763], ["Ti", "1c", 0.5, 0.5, 0], ["Al", "1d", 0.5, 0.5, 0.5], ["Al", "2h", 0.5, 0.5, 0.253]], "relaxed_in": "r²SCAN", "starting_structure": "a calculated one from the Alexandria database"}, "values": {"plasma_frequency_eV": 1.85, "rms_fermi_velocity_1e5_m_per_s": 1.88, "resistivity_times_mean_free_path_1e-16_ohm_m2": 31.4, "lowest_plasma_frequency_eV": 1.53, "highest_plasma_frequency_eV": 1.99, "resistivity_times_mean_free_path_along_best_axis_1e-16_ohm_m2": 26.5, "resistivity_times_mean_free_path_along_worst_axis_1e-16_ohm_m2": 49.9, "spin_polarisation_of_current_percent": 39}, "ground_state": {"method": "r²SCAN", "program": "dft", "energy_above_hull_meV_per_atom": 62, "magnetic_order": "ferrimagnetic"}, "notes_on_the_results": {"notes": ["The plasma frequency is 1.99 eV in the ab plane and 1.53 along c, with a root mean square of 1.85.", "The resistivity times λ is 26.5 × 10⁻¹⁶ Ω m² in the ab plane and 49.9 along c, with a harmonic mean of 31.4.", "The mean plasma frequency is 1.54 eV for the majority spin and 1.02 eV for the minority spin, which add in squares. In these sums the two spins have 0.71 and 0.11 states per eV and atom, with root-mean-square velocities of 1.69 and 2.82 × 10⁵ m/s. With one relaxation time, the current's spin polarisation is 39%, in favour of the majority spin."]}, "run_times": {"this_property": ["r²SCAN single point with band energies, 10 runs (16 atoms, 676 k-points, spin-polarised): from 43 s (bands at 40 k-points) to 90 s (bands at 320 k-points) on 16 vCPUs, summing to 9.7 min.", "BoltzTraP2, band interpolation and Boltzmann transport, 5 runs (16 atoms, 26 bands): from 4 s (40 irreducible k-points) to 14 s (960 irreducible k-points) on 4 vCPUs (AMD EPYC), summing to 33 s.", "Together these used 2.6 vCPU-hours."]}}